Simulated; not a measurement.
{"formula": "K2ReBr2Cl4", "space_group": "C2/m", "property": "refractive index and optical absorption", "method": {"name": "r²SCAN+rVV10 by independent particles, moved to HSE06's gap, without excitons, local fields, phonons or spin–orbit coupling", "program": "dft", "known_error": "We have no test on magnets, and in our tests on 54 other crystals with direct gaps over 1.2 eV, it missed the refractive index measured below the gap by 3% on average."}, "notes": ["In a magnet one shift for all transitions is crude, and those within an ion's own shell, which colour many such crystals, are missing. If p, d or f levels of Re form a band edge, spin–orbit coupling mixes them, which can brighten a weak or forbidden transition, though not one that parity forbids.", "Spin–orbit coupling, which is left out, may change the gap and this spectrum.", "The onsets share the error of HSE06's gap. In our one test on a magnet of a 4d or 5d metal HSE06's gap was about 2 eV wider than the measured one, and in 44 magnetic insulators of 3d metals it missed by 0.7 eV on average.", "The remaining notes are on the crystal's structure and ground state.", "Without a U, the gap in r²SCAN+rVV10 of a compound with moments on an open d shell can be several times too narrow.", "With spin–orbit coupling a gap in r²SCAN+rVV10 is usually too narrow, so it needn't be nearer the real one than the gap without.", "The magnetic orders were compared without spin–orbit coupling, which is strong on Re, and can change which is lowest.", "r²SCAN+rVV10 can choose the wrong magnetic order, or give one to a crystal that really has none."], "structure": {"cell": {"a": 12.241, "b": 6.957, "c": 7.043, "beta": 124.94}, "sites": [["K", "4i", 0.2492, 0, 0.7693], ["Re", "2a", 0, 0, 0], ["Br", "4i", 0.2485, 0, 0.2964], ["Cl", "8j", 0.0235, 0.2393, 0.788]], "relaxed_in": "r²SCAN+rVV10", "starting_structure": "a calculated one from the Alexandria database"}, "values": {"refractive_index_at_long_wavelengths": 1.9, "electronic_permittivity": 3.59, "refractive_index_at_589_nm": 1.96, "refractive_index_at_589_nm_by_polarisation": {"along b": 1.93, "at 7° from c": 1.93, "nearly perpendicular to the bc plane": 2.03}, "birefringence_at_long_wavelengths": 0.081, "birefringence_at_589_nm": 0.107, "abbe_number": 15, "onset_of_direct_absorption_at_1_per_μm_eV": 3.2, "onset_above_band_gap_eV": 0.34, "onset_of_direct_absorption_at_10_per_μm_eV": 3.25, "direct_absorption_at_589_nm_per_μm": 0, "efficiency_of_an_ideal_solar_cell_0.5_μm_thick_by_direct_absorption_percent": 1.6}, "ground_state": {"method": "r²SCAN+rVV10", "program": "dft", "energy_above_hull_meV_per_atom": 3, "magnetic_order": "antiferromagnetic"}, "notes_on_the_results": {"notes": ["Every transition is moved up by 1.09 eV, which makes the least direct gap 3.01 eV, as in HSE06. The band gap in HSE06 is 2.86 eV, and without phonons nothing is absorbed between the two.", "The transition across r²SCAN+rVV10's least direct gap is forbidden or nearly so: its Kane energy 2|p|²/m is under 0.01 eV. No transition at that point up to 3.0 eV higher has a mean Kane energy of 1 eV.", "The polarisations' onsets lie close together: their spread, from where one reaches 1 per μm to where all do, is 0.02 eV.", "Up to 10 eV, the mean ε₂, smoothed by 0.1 eV, has 6 peaks, of which the lowest in energy and the most prominent are 1.8 at 3.3 eV, 3.0 at 4.5 eV, 3.0 at 6.4 eV and 2.8 at 7.7 eV.", "Sunlight (AM1.5G) offers 2.7 mA/cm² above the band gap of 2.86 eV, of which a film 500 nm thick on a mirror, with no reflection at its front, absorbs 0.7 by direct transitions. With only the radiative loss of a perfect absorber with that gap, a film's efficiency would be 1.6%."]}, "run_times": {"this_property": ["HSE06 single point with band energies (18 atoms, 18 k-points, bands at 6 k-points, spin-polarised): 32 s on 16 vCPUs (AMD EPYC).", "r²SCAN+rVV10 single point with independent-particle optics (18 atoms, 90 k-points, 45-point k-mesh for the optics, 173 bands, k·p interpolation between the k-points, spin-polarised): 48 s on 16 vCPUs (AMD EPYC).", "r²SCAN+rVV10 single point with independent-particle optics (18 atoms, 90 k-points, 1 k-point for the optics, 43 empty bands, spin-polarised): 65 s on 16 vCPUs (Intel Xeon).", "Together these used 39 vCPU-minutes."]}}